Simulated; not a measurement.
{"formula": "NbFe3Al2", "space_group": "C2/m", "property": "orbital make-up of the electronic states", "method": {"name": "r²SCAN, with Löwdin's projections of the states", "program": "our DFT code", "known_error": "In our tests on 61 crystals, our DFT code and VASP agreed within 0.05 eV on a centre and 1 point on a share nine times in ten, but another choice of orbitals often changes a share by 10 to 60% of itself, and typically moves a centre by 0.1 eV, or by 0.3 for an early metal's d and 0.7 for a metal's p."}, "notes": ["Our DFT code projects the states on free atoms' orbitals, made orthogonal by Löwdin's method, and our own script averages over energy, so counts and shares are approximate.", "A shell's centre is the mean energy of the middle 80% of its filled states, over all its element's atoms, and its marks are the means around their 10% and 90% points. Its count includes its share of the bonds, so a formally empty shell has one too.", "Energies are from the Fermi level, and states are counted down to −12 eV, or −17 for Nb 4d and Al 3p. A shell may have gaps between its marks, so its centre is a mean and needn't be a level. Weight in a distant band can pull a mark far out, and the centre too.", "Densities of states are of both spins, and are converged to about 5%, except beside narrow peaks and in dips. Those at the Fermi level are averaged over about 0.1 eV, so beside a steep edge they take in its tail.", "The rest of the states lies in shells that aren't named, such as most elements' outer s, or in no orbital, as between the atoms. Most metals' empty p shells aren't projected on, so their neighbours' counts and shares take in part of that weight.", "The remaining notes are on the crystal's structure and ground state.", "r²SCAN puts the magnetic metals Cr, Fe and Co too low in energy beside many of their compounds, so one that has been made can seem unstable, most of all where that element is among its competing phases.", "r²SCAN can give a metal moments that are too large, or that the real one lacks, and can choose the wrong order."], "values": {"filled_shells": {"Nb 4d": {"electrons_per_atom": 4.4, "centre_eV": -2.69, "lower_mark_eV": -5.2, "upper_mark_eV": -0.9}, "Fe 3d": {"electrons_per_atom": 6.9, "centre_eV": -2.22, "lower_mark_eV": -4.1, "upper_mark_eV": -0.6}, "Al 3p": {"electrons_per_atom": 2.5, "centre_eV": -3.57, "lower_mark_eV": -6.8, "upper_mark_eV": -1.1}}, "states_at_the_fermi_level_per_eV_per_atom": 0.62, "mean_states_per_eV_per_atom_in_ranges_from_the_fermi_level": {"−1.5 to 0 eV": 1.0, "−0.3 to 0 eV": 0.56, "0 to 0.3 eV": 0.59, "0 to 1.5 eV": 0.58}, "shares_at_the_fermi_level_percent": {"Fe 3d": 74, "Al 3p": 10, "Nb 4d": 8, "the rest": 9}, "states_at_the_fermi_level_per_eV_per_atom_of_its_element": {"Nb 4d": 0.29, "Fe 3d": 0.91, "Al 3p": 0.18}}, "structure": {"cell": {"a": 7.191, "b": 4.266, "c": 10.342, "beta": 92.45}, "sites": [["Nb", "4i", 0.3398, 0, 0.1673], ["Fe", "4i", 0.0087, 0, 0.2549], ["Fe", "4i", 0.3299, 0, 0.9164], ["Fe", "4i", 0.3524, 0, 0.4264], ["Al", "2a", 0, 0, 0], ["Al", "2c", 0, 0, 0.5], ["Al", "4i", 0.3201, 0, 0.67]], "relaxed_in": "r²SCAN", "starting_structure": "a calculated one from the Alexandria database"}, "ground_state": {"method": "r²SCAN", "program": "our DFT code", "energy_above_hull_meV_per_atom": 81, "magnetic_order": "antiferromagnetic"}, "notes_on_the_results": {"notes": ["Within 1.5 eV of the Fermi level the density of states, per eV and atom and averaged over about 0.1 eV, is highest (1.51) at the lower end of that range. Within 1.5 eV of the Fermi level it is lowest (0.39) at +0.35 eV.", "The remaining notes are on the crystal's structure and ground state.", "The crystal's relaxation began in space group P-3m1 with 12 atoms in the primitive cell, and didn't keep that symmetry."]}, "run_times": {"this_property": ["Our DFT code, r²SCAN single point with density of states (24 atoms, 405 k-points, 2,560-point k-mesh for the density of states, spin-polarised): 5.7 min on 16 vCPUs (AMD EPYC)."]}}